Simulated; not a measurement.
{"formula": "VS3O9", "space_group": "Cc", "property": "refractive index and optical absorption", "method": {"name": "r²SCAN+U by independent particles, moved to HSE06's gap, without excitons, local fields, phonons or spin–orbit coupling", "program": "dft", "known_error": "We have no test on magnets, and in our tests on 54 other crystals with direct gaps over 1.2 eV, it missed the refractive index measured below the gap by 3% on average."}, "notes": ["In a magnet one shift for all transitions is crude, and those within an ion's own shell, which colour many such crystals, are missing.", "HSE06 can hold up moments and open a false gap in a compound that is really a metal, as many with one d electron or a mixed valence are.", "The onsets share the error of HSE06's gap. In our tests on seven magnetic oxides of Ti or V, HSE06's gap was 0.9 to 2.2 eV wider than the measured one.", "The remaining notes are on the crystal's structure and ground state.", "In our tests on oxides, the gap in r²SCAN with a U missed measured ones by 0.5 eV on average, and was about as often too wide as too narrow.", "r²SCAN+U can choose the wrong magnetic order, or give one to a crystal that really has none."], "caution": "Some of these results are doubtful; see the notes after them.", "values": {"refractive_index_at_long_wavelengths": 2.04, "electronic_permittivity": 4.23, "refractive_index_at_589_nm": 0.53, "refractive_index_at_589_nm_by_polarisation": {"at 4° from c": 0.0, "along b": 0.0, "nearly perpendicular to the bc plane": 1.58}, "birefringence_at_long_wavelengths": 0.511, "birefringence_at_589_nm": 1.578, "abbe_number": null, "onset_of_direct_absorption_at_1_per_μm_eV": 1.58, "onset_above_band_gap_eV": 0.01, "onset_of_direct_absorption_at_10_per_μm_eV": 1.58, "direct_absorption_at_589_nm_per_μm": 0, "efficiency_of_an_ideal_solar_cell_0.5_μm_thick_by_direct_absorption_percent": 12.8}, "structure": {"cell": {"a": 13.334, "b": 6.692, "c": 9.607, "beta": 123.07}, "sites": [["V", "4a", 0, 0.2041, 0], ["S", "4a", 0.0455, 0.3383, 0.69], ["S", "4a", 0.2701, 0.0141, 0.7723], ["S", "4a", 0.3598, 0.3688, 0.7019], ["O", "4a", 0.0391, 0.3175, 0.8369], ["O", "4a", 0.0508, 0.4529, 0.1471], ["O", "4a", 0.1562, 0.0227, 0.1167], ["O", "4a", 0.2646, 0.1447, 0.8861], ["O", "4a", 0.2402, 0.4299, 0.5831], ["O", "4a", 0.3333, 0.1731, 0.3425], ["O", "4a", 0.3556, 0.123, 0.7208], ["O", "4a", 0.4132, 0.4431, 0.8709], ["O", "4a", 0.4462, 0.388, 0.6548]], "relaxed_in": "r²SCAN+U (U = 1 eV on V)", "starting_structure": "a calculated one from the Alexandria database"}, "ground_state": {"method": "r²SCAN+U", "program": "dft", "energy_above_hull_meV_per_atom": 89, "magnetic_order": "antiferromagnetic"}, "notes_on_the_results": {"notes": ["Every transition is moved up by 0.49 eV, which makes the least direct gap 1.58 eV, as in HSE06. That is also its band gap, to within 0.02 eV.", "The transition across r²SCAN+U's least direct gap is weak: its Kane energy 2|p|²/m is 0.11 eV, as a mean over polarisations. No transition at that point up to 3.0 eV higher has a mean Kane energy of 1 eV. But absorption is strong just above that gap, so the transition across the least direct gap doesn't describe the edge.", "The polarisations' onsets lie close together: their spread, from where one reaches 1 per μm to where all do, is 0.02 eV.", "Up to 9 eV, the mean ε₂, smoothed by 0.1 eV, has peaks of 11 at 1.7 eV, 0.81 at 4.1 eV, 0.60 at 5.1 eV and 0.99 at 6.2 eV.", "Light of 589 nm lies above the direct gap, so the index there is the real part of a complex one, which we haven't tested and which can change fast with the wavelength. The mean index rises by 0.5372 from 656 to 486 nm, for an Abbe number of -0.9, which doesn't count, since the crystal absorbs at or near those wavelengths.", "The mean indices, the absorption, its onsets and the efficiency are from n and k averaged over the three principal polarisations, whose permittivities are the eigenvalues of the complex tensor. The electronic permittivity is the mean of those eigenvalues in the static limit, and so needn't be the mean index squared. At 589 nm the three polarisations have indices of 0.00, 0.00 and 1.58, and coefficients 4πk/λ of 30, 20 and under 0.01 per μm. Where the polarisations differ much, a real film or powder can be far from their mean, depending on its grains' size and orientation. For the first and second polarisations, ε₁ is negative, with next to no ε₂, so no transition absorbs that light and it is reflected. The index, which is the real part of a complex one, is then nearly zero. The coefficient only says how fast the light dies away inside the crystal, and counts as zero in the mean. Strong transitions at lower photon energies push at least one polarisation's ε₁ near or below zero there. Local fields and those transitions' lifetimes would move and weaken that resonance, so the values at this wavelength are only rough.", "Sunlight (AM1.5G) offers 26.7 mA/cm² above the band gap of 1.56 eV, of which a film 500 nm thick on a mirror, with no reflection at its front, absorbs 11.1. With only the radiative loss of a perfect absorber with that gap, a film's efficiency would be 12.8%.", "At photon energies where a polarisation has a negative ε₁ and an ε₂ under 0.05, it reflects light and hardly absorbs it, so its k counts as zero in the absorption, the onsets and the efficiency. That holds for a uniform film, and for these smeared lines, which have no far tails. Lines with tails could absorb much of that light, and so could a film of very fine grains, unless all three ε₁ are negative. Counting that k would raise the efficiency from 12.8 to 19.8%."]}, "run_times": {"this_property": ["HSE06 single point with band energies (52 atoms, 12 k-points, bands at 6 k-points, spin-polarised): 2.4 min on 32 vCPUs (Intel Xeon).", "PBEsol+U single point (52 atoms, 6 k-points, spin-polarised): 27 s on 4 vCPUs (AMD EPYC).", "HSE06 single point (52 atoms, 12 k-points, spin-polarised): 76 s on 32 vCPUs (Intel Xeon).", "r²SCAN+U single point with independent-particle optics (52 atoms, 60 k-points, 344 bands, k·p interpolation between the k-points, spin-polarised): 5.0 min on 16 vCPUs (AMD EPYC).", "r²SCAN+U single point with independent-particle optics (52 atoms, 60 k-points, 1 k-point for the optics, 86 empty bands, spin-polarised): 3.3 min on 16 vCPUs (AMD EPYC).", "Together these used 4.2 vCPU-hours."]}}